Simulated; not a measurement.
{"formula": "V2CoRh6", "space_group": "Fmmm", "property": "orbital make-up of the electronic states", "method": {"name": "r²SCAN, with Löwdin's projections of the states", "program": "our DFT code", "known_error": "In our tests on 61 crystals, our DFT code and VASP agreed within 0.05 eV on a centre and 1 point on a share nine times in ten, but another choice of orbitals often changes a share by 10 to 60% of itself, and typically moves a centre by 0.1 eV, or by 0.3 for an early metal's d and 0.7 for a metal's p."}, "notes": ["Our DFT code projects the states on free atoms' orbitals, made orthogonal by Löwdin's method, and our own script averages over energy, so counts and shares are approximate.", "A shell's centre is the mean energy of the middle 80% of its filled states, over all its element's atoms, and its marks are the means around their 10% and 90% points. Its count includes its share of the bonds, so a formally empty shell has one too.", "Energies are from the Fermi level, and states are counted down to −12 eV, or −17 for V 3d. A shell may have gaps between its marks, so its centre is a mean and needn't be a level. Weight in a distant band can pull a mark far out, and the centre too.", "Densities of states are of both spins, and are converged to about 5%, except beside narrow peaks and in dips. Those at the Fermi level are averaged over about 0.1 eV, so beside a steep edge they take in its tail.", "The rest of the states lies in shells that aren't named, such as most elements' outer s, or in no orbital, as between the atoms. Most metals' empty p shells aren't projected on, so their neighbours' counts and shares take in part of that weight.", "The remaining notes are on the crystal's structure and ground state.", "r²SCAN puts the magnetic metals Cr, Fe and Co too low in energy beside many of their compounds, so one that has been made can seem unstable, most of all where that element is among its competing phases.", "r²SCAN can give a metal moments that are too large, or that the real one lacks, and can choose the wrong order."], "structure": {"cell": {"a": 3.815, "b": 10.883, "c": 11.502}, "sites": [["V", "8i", 0, 0, 0.3464], ["Co", "4a", 0, 0, 0], ["Rh", "8h", 0, 0.3384, 0], ["Rh", "16m", 0, 0.1548, 0.1687]], "relaxed_in": "r²SCAN", "starting_structure": "a calculated one from the Alexandria database"}, "values": {"filled_shells": {"V 3d": {"electrons_per_atom": 3.7, "centre_eV": -2.57, "lower_mark_eV": -4.9, "upper_mark_eV": -0.6}, "Co 3d": {"electrons_per_atom": 7.7, "centre_eV": -2.47, "lower_mark_eV": -4.6, "upper_mark_eV": -0.7}, "Rh 4d": {"electrons_per_atom": 8.2, "centre_eV": -2.96, "lower_mark_eV": -5.1, "upper_mark_eV": -0.7}}, "states_at_the_fermi_level_per_eV_per_atom": 0.7, "mean_states_per_eV_per_atom_in_ranges_from_the_fermi_level": {"−1.5 to 0 eV": 1.29, "−0.3 to 0 eV": 0.94, "0 to 0.3 eV": 0.64, "0 to 1.5 eV": 1.04}, "shares_at_the_fermi_level_percent": {"Rh 4d": 61, "V 3d": 17, "Co 3d": 10, "the rest": 11}, "states_at_the_fermi_level_per_eV_per_atom_of_its_element": {"V 3d": 0.55, "Co 3d": 0.64, "Rh 4d": 0.65}}, "ground_state": {"method": "r²SCAN", "program": "our DFT code", "energy_above_hull_meV_per_atom": 89, "magnetic_order": "ferrimagnetic"}, "notes_on_the_results": {"notes": ["Within 1.5 eV of the Fermi level the density of states, per eV and atom and averaged over about 0.1 eV, is highest (1.81) at the upper end of that range. Within 1.5 eV of the Fermi level it is lowest (0.61) at +0.15 eV."]}, "run_times": {"this_property": ["Our DFT code, r²SCAN single point with density of states (9 atoms, 10×10×10 k-mesh, 19×19×19 k-mesh for the density of states, spin-polarised): 2.0 min on 16 vCPUs (AMD EPYC)."]}}